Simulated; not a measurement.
{"formula": "Sr2GdCu2NbO8", "space_group": "I4/mcm", "property": "infrared spectrum", "method": {"name": "r²SCAN, from the harmonic vibrations at Γ and the Born charges, with those charges from Berry phases, and with the electronic permittivity in HSE06", "program": "dft", "known_error": "In our tests of r²SCAN on 200 measured infrared and Raman lines of 41 crystals, half of the frequencies were within 1.6% and nine in ten within 7%, soft ones worst, but no intensity was compared with a measurement; none of those tests was on a magnet."}, "notes": ["In our tests HSE06's electronic permittivity was 5% below the measured one in MnO, and 7 to 25% below PBEsol+U's in four oxides.", "By symmetry, the optical modes are 6A1g + 2B1g + 5B2g + 11Eg, seen in Raman spectra alone; 7A2u + 13Eu, seen in infrared spectra alone; and 4A1u + 4A2g + 4B1u + B2u, seen in neither.", "Only a few kinds of bond are examined in naming a mode's motion, so it may also stretch others.", "The magnetic order has less symmetry than the atoms, and the modes are averaged over its domains, so any splitting that it causes is left out.", "The lines are at their harmonic, transverse frequencies, and a negative one is imaginary. Stability away from Γ wasn't calculated. Intensities are areas, averaged over directions and for a mole of the formula as it's written. A relative one has the largest as 100, and is null where symmetry forbids the line. Brackets give the direction of the field that is absorbed. Only the main shares of the kinetic energy are given.", "The remaining notes are on the crystal's structure and ground state.", "r²SCAN can choose the wrong magnetic order, or give one to a crystal that really has none."], "caution": "Some of these results are doubtful; see the notes after them.", "structure": {"cell": {"a": 5.459, "c": 23.273}, "sites": [["Sr", "8g", 0, 0.5, 0.1], ["Gd", "4b", 0, 0.5, 0.25], ["Cu", "8f", 0, 0, 0.1803], ["Nb", "4c", 0, 0, 0], ["O", "8f", 0, 0, 0.0838], ["O", "8h", 0.183, 0.683, 0], ["O", "16l", 0.2454, 0.7454, 0.3138]], "relaxed_in": "r²SCAN", "starting_structure": "a calculated one from the Open Quantum Materials Database"}, "values": {"infrared_active_lines": 20, "strongest_line_cm-1": null, "as_calculated_for_the_unstable_structure": {"strongest_line_cm-1": null, "its_intensity_km_per_mol": null, "total_intensity_km_per_mol": 15367, "highest_polar_longitudinal_frequency_cm-1": 754, "lines": [{"frequency_cm-1": -82, "symmetry": "Eu (⊥ c)", "relative_intensity": 100, "raman_active": false, "kinetic_energy": "Nb 53%, O 41%"}, {"frequency_cm-1": 71, "symmetry": "Eg", "relative_intensity": null, "raman_active": true, "kinetic_energy": "O 78%, Sr 22%"}, {"frequency_cm-1": 74, "symmetry": "Eu (⊥ c)", "relative_intensity": 10, "raman_active": false, "kinetic_energy": "Gd 39%, O 32%"}, {"frequency_cm-1": 82, "symmetry": "A1g", "relative_intensity": null, "raman_active": true, "kinetic_energy": "O 99%"}, {"frequency_cm-1": 82, "symmetry": "Eg", "relative_intensity": null, "raman_active": true, "kinetic_energy": "Sr 71%, O 19%"}, {"frequency_cm-1": 93, "symmetry": "B2g", "relative_intensity": null, "raman_active": true, "kinetic_energy": "Sr 53%, Gd 47%"}, {"frequency_cm-1": 104, "symmetry": "Eu (⊥ c)", "relative_intensity": 4, "raman_active": false, "kinetic_energy": "Sr 52%, Nb 24%, O 19%"}, {"frequency_cm-1": 116, "symmetry": "Eu (⊥ c)", "relative_intensity": 4, "raman_active": false, "kinetic_energy": "Sr 91%"}, {"frequency_cm-1": 117, "symmetry": "B1u", "relative_intensity": null, "raman_active": false, "kinetic_energy": "Sr 99%"}, {"frequency_cm-1": 126, "symmetry": "Eg", "relative_intensity": null, "raman_active": true, "kinetic_energy": "Sr 72%, Gd 22%"}, {"frequency_cm-1": 130, "symmetry": "A2u (∥ c)", "relative_intensity": 0, "raman_active": false, "kinetic_energy": "Cu 23%, Nb 21%, Gd 20%"}, {"frequency_cm-1": 131, "symmetry": "Eg", "relative_intensity": null, "raman_active": true, "kinetic_energy": "Gd 63%, Sr 21%"}, {"frequency_cm-1": 137, "symmetry": "A2u (∥ c)", "relative_intensity": 13, "raman_active": false, "kinetic_energy": "Sr 42%, O 24%"}, {"frequency_cm-1": 143, "symmetry": "Eg", "relative_intensity": null, "raman_active": true, "kinetic_energy": "Cu 60%, O 21%"}, {"frequency_cm-1": 145, "symmetry": "B2g", "relative_intensity": null, "raman_active": true, "kinetic_energy": "Gd 53%, Sr 47%"}, {"frequency_cm-1": 147, "symmetry": "A1g", "relative_intensity": null, "raman_active": true, "kinetic_energy": "Cu 97%"}, {"frequency_cm-1": 150, "symmetry": "Eu (⊥ c)", "relative_intensity": 0, "raman_active": false, "kinetic_energy": "O 78%"}, {"frequency_cm-1": 154, "symmetry": "Eu (⊥ c)", "relative_intensity": 4, "raman_active": false, "kinetic_energy": "Cu 36%, Gd 28%, O 24%"}, {"frequency_cm-1": 156, "symmetry": "A1u", "relative_intensity": null, "raman_active": false, "kinetic_energy": "Cu 96%"}, {"frequency_cm-1": 166, "symmetry": "A1g", "relative_intensity": null, "raman_active": true, "kinetic_energy": "Sr 97%"}, {"frequency_cm-1": 167, "symmetry": "A2g", "relative_intensity": null, "raman_active": false, "kinetic_energy": "Cu 100%"}, {"frequency_cm-1": 182, "symmetry": "A2u (∥ c)", "relative_intensity": 4, "raman_active": false, "kinetic_energy": "O 39%, Cu 30%, Gd 21%"}, {"frequency_cm-1": 188, "symmetry": "B1u", "relative_intensity": null, "raman_active": false, "kinetic_energy": "O 100%"}, {"frequency_cm-1": 193, "symmetry": "A2u (∥ c)", "relative_intensity": 4, "raman_active": false, "kinetic_energy": "O 73%, Cu 17%"}, {"frequency_cm-1": 221, "symmetry": "Eu (⊥ c)", "relative_intensity": 0, "raman_active": false, "kinetic_energy": "O 94%"}, {"frequency_cm-1": 243, "symmetry": "A1u", "relative_intensity": null, "raman_active": false, "kinetic_energy": "Nb 80%, O 16%"}, {"frequency_cm-1": 272, "symmetry": "Eg", "relative_intensity": null, "raman_active": true, "kinetic_energy": "O 99%"}, {"frequency_cm-1": 278, "symmetry": "Eu (⊥ c)", "relative_intensity": 5, "raman_active": false, "kinetic_energy": "O 82%, Cu 15%"}, {"frequency_cm-1": 281, "symmetry": "B1u", "relative_intensity": null, "raman_active": false, "kinetic_energy": "O 100%"}, {"frequency_cm-1": 288, "symmetry": "A2u (∥ c)", "relative_intensity": 31, "raman_active": false, "kinetic_energy": "O 62%, Gd 17%"}, {"frequency_cm-1": 294, "symmetry": "Eg", "relative_intensity": null, "raman_active": true, "kinetic_energy": "O 99%"}, {"frequency_cm-1": 295, "symmetry": "A1g", "relative_intensity": null, "raman_active": true, "kinetic_energy": "O 100%"}, {"frequency_cm-1": 303, "symmetry": "Eu (⊥ c)", "relative_intensity": 1, "raman_active": false, "kinetic_energy": "Cu 84%"}, {"frequency_cm-1": 309, "symmetry": "Eg", "relative_intensity": null, "raman_active": true, "kinetic_energy": "Cu 92%"}, {"frequency_cm-1": 315, "symmetry": "B2g", "relative_intensity": null, "raman_active": true, "kinetic_energy": "O 100%"}, {"frequency_cm-1": 331, "symmetry": "Eu (⊥ c)", "relative_intensity": 30, "raman_active": false, "kinetic_energy": "O 82%, Cu 17%"}, {"frequency_cm-1": 365, "symmetry": "Eg", "relative_intensity": null, "raman_active": true, "kinetic_energy": "O 87%"}, {"frequency_cm-1": 382, "symmetry": "Eu (⊥ c)", "relative_intensity": 7, "raman_active": false, "kinetic_energy": "Nb 74%, O 23%"}, {"frequency_cm-1": 409, "symmetry": "Eg", "relative_intensity": null, "raman_active": true, "kinetic_energy": "O 99%"}, {"frequency_cm-1": 419, "symmetry": "B2g", "relative_intensity": null, "raman_active": true, "kinetic_energy": "O 100%"}, {"frequency_cm-1": 425, "symmetry": "A1g", "relative_intensity": null, "raman_active": true, "kinetic_energy": "O 97%"}, {"frequency_cm-1": 434, "symmetry": "A2u (∥ c)", "relative_intensity": 0, "raman_active": false, "kinetic_energy": "O 85%"}, {"frequency_cm-1": 438, "symmetry": "B2u", "relative_intensity": null, "raman_active": false, "kinetic_energy": "O 100%", "motion": "stretches Cu–O"}, {"frequency_cm-1": 438, "symmetry": "B1g", "relative_intensity": null, "raman_active": true, "kinetic_energy": "O 100%", "motion": "stretches Cu–O"}, {"frequency_cm-1": 454, "symmetry": "B2g", "relative_intensity": null, "raman_active": true, "kinetic_energy": "O 100%"}, {"frequency_cm-1": 505, "symmetry": "B1u", "relative_intensity": null, "raman_active": false, "kinetic_energy": "O 100%"}, {"frequency_cm-1": 516, "symmetry": "A1u", "relative_intensity": null, "raman_active": false, "kinetic_energy": "O 86%", "motion": "stretches Nb–O and Cu–O"}, {"frequency_cm-1": 524, "symmetry": "Eu (⊥ c)", "relative_intensity": 37, "raman_active": false, "kinetic_energy": "O 100%", "motion": "stretches Nb–O"}, {"frequency_cm-1": 554, "symmetry": "A2g", "relative_intensity": null, "raman_active": false, "kinetic_energy": "O 100%", "motion": "stretches Cu–O and Nb–O"}, {"frequency_cm-1": 586, "symmetry": "B1g", "relative_intensity": null, "raman_active": true, "kinetic_energy": "O 100%", "motion": "stretches Nb–O"}, {"frequency_cm-1": 592, "symmetry": "Eg", "relative_intensity": null, "raman_active": true, "kinetic_energy": "O 88%", "motion": "stretches Cu–O"}, {"frequency_cm-1": 595, "symmetry": "Eu (⊥ c)", "relative_intensity": 41, "raman_active": false, "kinetic_energy": "O 88%", "motion": "stretches Cu–O"}, {"frequency_cm-1": 619, "symmetry": "A2g", "relative_intensity": null, "raman_active": false, "kinetic_energy": "O 100%", "motion": "stretches Cu–O"}, {"frequency_cm-1": 622, "symmetry": "A1u", "relative_intensity": null, "raman_active": false, "kinetic_energy": "O 98%", "motion": "stretches Cu–O"}, {"frequency_cm-1": 623, "symmetry": "A2u (∥ c)", "relative_intensity": 40, "raman_active": false, "kinetic_energy": "O 80%, Nb 19%", "motion": "stretches Nb–O"}, {"frequency_cm-1": 709, "symmetry": "A1g", "relative_intensity": null, "raman_active": true, "kinetic_energy": "O 99%", "motion": "stretches Nb–O and Cu–O"}, {"frequency_cm-1": 857, "symmetry": "A2g", "relative_intensity": null, "raman_active": false, "kinetic_energy": "O 100%", "motion": "stretches Nb–O"}]}}, "ground_state": {"method": "r²SCAN", "program": "dft", "energy_above_hull_meV_per_atom": 2, "magnetic_order": "antiferromagnetic", "kind_of_order_is_decided_in_this_method": false}, "notes_on_the_results": {"notes": ["The mode at 82i cm⁻¹ would give the strongest line if its frequency were real. No line or strength counts as a value, since the structure is unstable.", "The Born charges, as means over directions and each element's atoms, are 2.65 for Sr, 3.88 for Gd, 2.00 for Cu, 7.65 for Nb and −2.60 for O. A line's dipole needn't follow from the mean Born charges, since their principal values run from 1.30 to 2.36 for Cu and from −6.03 to −1.46 for O.", "An imaginary frequency means that in r²SCAN the crystal would distort along that vibration. Moving the atoms along the vibration at 82i cm⁻¹ would lower the space group to Ima2 or Fmm2, or further, depending on how its components are combined.", "The remaining notes are on the crystal's structure and ground state.", "The magnetic order is undecided, since the lowest states are too close to rank with confidence.", "Without a U, the gap in r²SCAN of a compound with moments on an open d shell can be several times too narrow."]}, "run_times": {"this_property": ["r²SCAN finite-difference Γ-point phonons with their ground state (28 atoms, 64 k-points, spin-polarised): 20 min on 16 vCPUs (AMD EPYC).", "r²SCAN single point with Berry-phase polarisation, 23 runs (28 atoms, 7×7×7 k-mesh, spin-polarised): 82 s to 4.9 min each on 16 vCPUs (AMD EPYC), summing to 86 min.", "HSE06 single point (28 atoms, 25 k-points, spin-polarised): 1.9 min on 16 vCPUs (AMD EPYC).", "HSE06 DFPT permittivity and Born charges with their ground state (28 atoms, 25 k-points, further k-points of its own for the field's response, spin-polarised): 15 min on 32 vCPUs (AMD EPYC).", "Together these used 37 vCPU-hours."]}}